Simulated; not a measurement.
{"formula": "Yb5Si3", "space_group": "P6_3/mcm", "property": "relaxed structure and formation energy", "method": {"name": "r²SCAN", "program": "our DFT code", "known_error": "On alloys and other crystals with few anions or none in our tests, it missed measured formation enthalpies by 0.05 eV per atom and volumes by 1.5% on average. Its competing phases and elements may have used any of our builds. Put on one zero, their energies agreed within 0.13 meV per atom in nine of ten, but about one magnetic run in fifty ended in another state."}, "notes": ["A learned potential took the relaxation's first steps, and DFT finished it. No distortion of lower symmetry was looked for, except any that an order of spins or orbitals brings, so the crystal may be unstable against one.", "The hull is built from a list of measured and predicted phases of these elements, in the same method. Most of those were relaxed by a learned potential and then loosely by DFT, which in a few left the potential's cell as it was.", "The states at the Fermi level are averaged over about 0.1 eV.", "A label such as Yb1 counts that element's sites, in the structure's order.", "The formation energy is relative to fcc Yb and diamond Si.", "A real form can lie above another if it is made at high pressure or temperature. DFT can also misrank two forms, as r²SCAN puts rutile above anatase, and hcp Co above bcc.", "r²SCAN binds trivalent Yb too weakly, by about 0.6 eV for each Yb atom beyond its usual error, and divalent YbCl₂ by 0.4, in our tests against measurement. It also puts Yb's filled 4f levels too high, which narrows the gap of a compound of divalent Yb or closes it."], "caution": "Some of these results are doubtful; see the notes after them.", "structure": {"cell": {"a": 8.499, "c": 6.45}, "sites": [["Yb", "4d", "1/3", "2/3", 0], ["Yb", "6g", 0.2737, 0, 0.25], ["Si", "6g", 0.6213, 0, 0.25]], "relaxed_in": "r²SCAN", "before_relaxation": {"source": "a calculated one from the Materials Project", "space_group": "P6_3/mcm", "cell": {"a": 8.806, "c": 6.469}, "sites": [["Yb", "4d", "1/3", "2/3", 0], ["Yb", "6g", 0.2738, 0, 0.25], ["Si", "6g", 0.613, 0, 0.25]]}}, "values": {"formation_energy_eV_per_atom": -0.608, "energy_above_hull_meV_per_atom": 54, "cohesive_energy_eV_per_atom": 3.62, "band_gap_eV": 0.0, "states_at_fermi_level_per_eV_per_atom": 2.7, "unenhanced_sommerfeld_coefficient_mJ_per_K2_per_mol_of_atoms": 6.37, "density_g_per_cm3": 7.82, "volume_Å3_per_atom": 25.22, "magnetic_order": "ferrimagnetic", "kind_of_order_is_decided_in_this_method": false, "net_moment_μB_per_formula_unit": 1.4, "formation_energy_with_spin_orbit_eV_per_atom": -0.646, "band_gap_with_spin_orbit_eV": 0.0, "states_at_fermi_level_with_spin_orbit_per_eV_per_atom": null, "dimensions_of_bonding": 3, "is_polar": false, "nearest_neighbours_Å": {"Yb–Si": 2.88}, "neighbours": {"Yb1": "6 Si at 3.11 Å and 8 Yb (2 at 3.23 and 6 at 3.51 Å)", "Yb2": "5 Si (2 at 2.88, 1 at 2.95 and 2 at 3.35 Å) and 4 Yb at 3.51 Å", "Si": "9 Yb at 2.88 to 3.35 Å"}, "shortest_distances_of_other_pairs_Å": {"Si–Si": 3.83}, "lowest_mixture_of_other_formulas": [{"formula": "Yb2Si", "space_group": "Pnma", "share_of_atoms": 0.625, "formation_energy_eV_per_atom": -0.586, "structure_is_by_analogy": true}, {"formula": "Yb5Si4", "space_group": "Pnma", "share_of_atoms": 0.375, "formation_energy_eV_per_atom": -0.713, "structure_is_from": "the Materials Project"}], "energy_above_that_mixture_meV_per_atom": 26}, "measured": ["Measured: density 8.682 g/cm³ (X-ray).", "Measured: formation enthalpy -386.4 kJ/mol (298 K, Knudsen effusion mass spectrometry and weight loss)."], "notes_on_the_results": {"notes": ["The values with spin–orbit coupling rest on a further run, with no atom moved and the spins started along c. All the others leave it out. In our tests on six compounds, our DFT code and VASP differed by 0.01 eV per atom on average in the coupling's effect on the formation energy. The states vary steeply with energy near the Fermi level, so their average can be far from the density at that level itself.", "The crystal lies 54 meV per atom above another structure of this formula, one built by analogy with a form of Ca₅Si₃, in space group I4/mcm. That structure has a formation energy of −0.662 eV per atom and 24.3 Å³ per atom, and is listed with 16 atoms in its primitive cell. On its own mesh of k-points, that structure's gap is zero in r²SCAN.", "The relaxed crystal is itself among the listed phases, one from the Materials Project, and the Materials Project or the COD lists a sample in its space group.", "The magnetic order is undecided, since the lowest states are too close to rank with confidence. DFT often gives a metal weak moments that the real one lacks, so this one's may not be real.", "Spin–orbit coupling takes its largest spin moment from 0.33 to 0.21 μB."]}, "run_times": {"relaxation_and_ground_state": ["Our DFT code, r²SCAN single point, 2 runs (16 atoms, spin-polarised): 3.2 min (96 k-points, light settings) and 8.2 min (36 k-points) on 4 vCPUs (AMD EPYC).", "Our DFT code, r²SCAN single point, 8 runs (spin-polarised): from 1.8 min (16 atoms, 96 k-points, light settings) to 17 min (32 atoms, 48 k-points, light settings) on 16 vCPUs, summing to 53 min.", "Our DFT code, r²SCAN relaxation (16 atoms, 150 k-points, spin-polarised, 6 steps): 7.8 min on 16 vCPUs (AMD EPYC).", "Our DFT code, r²SCAN single point (16 atoms, 96 k-points, light settings): 15 s on 4 vCPUs (AMD EPYC).", "Our DFT code, r²SCAN single point, 6 runs (spin-polarised): from 25 s (32 atoms, 48 k-points, light settings) to 1.8 min (16 atoms, 288 k-points) on 16 vCPUs, summing to 5.1 min.", "Our DFT code, r²SCAN relaxation, 2 runs (spin-polarised, 4 steps): 93 s (32 atoms, 144 k-points) and 1.7 min (16 atoms, 288 k-points) on 16 vCPUs (AMD EPYC).", "Our DFT code, r²SCAN single point with band energies (16 atoms, 288 k-points, bands at 121 k-points, spin-polarised): 2.2 min on 16 vCPUs (AMD EPYC).", "Our DFT code, r²SCAN single point with density of states (16 atoms, 48 k-points, 384-point k-mesh for the density of states, spin-polarised): 46 s on 16 vCPUs (AMD EPYC).", "Our DFT code, r²SCAN+SOC single point with density of states (16 atoms, 48 k-points, 384-point k-mesh for the density of states): 2.2 min on 16 vCPUs (AMD EPYC).", "Together these used 20 vCPU-hours."]}}